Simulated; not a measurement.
{"step": "OCCHCO* → CHCO* + CO*", "face": "Rh(100)", "about": "Part of a network of reactions for the thermal atomic layer deposition of Rh on itself. The slab was cut from the crystal at rev-vdW-DF2's lattice (a = 3.811 Å), and is 7.6 Å thick, with its lowest 60% of atoms held. In rev-vdW-DF2 its surface energy is 14% above that of the lowest face that was tried, (111). In rev-vdW-DF2's tests of this slab with Cl, CO and an adatom, a finer k-mesh than the energies' moved an energy of adsorption by up to 0.01 eV (0.6%), a wider cell (where the site was the same) by 0.007 eV (0.4%), and more held layers by 0.02 eV (1.1%), where the percentages are of those energies' mean size.", "method": "Plane-wave PAW DFT in our DFT code. rev-vdW-DF2 made the structures and vibrations, from starts that learned potentials proposed, and r²SCAN+rVV10, optB88-vdW and RPBE are single points on those structures. optB88-vdW is close kin to rev-vdW-DF2, so their agreement shows little, and RPBE has no dispersion, so it binds large fragments too weakly. A star marks what is adsorbed. Each fragment is alone in its cell on a clean face, where a film that grows is crowded and rough. Energies are electronic, with no zero-point energy unless they say so. The slab is Rh80, with its lowest 48 atoms held, in a cell of 1.16 nm² by 25 Å, with a dipole correction. Its k-mesh is 2×2 shifted for structures and 3×3 for energies, which are extrapolated from a Gaussian smearing of 0.2 eV. Each energy had a search for lower electronic states. rev-vdW-DF2's also tested for a magnet, and the other methods have spin only where it found one. Wavenumbers are with the slab held still, so by the reduced mass the stretch of a bond to one of its atoms is too low, by up to about half where that atom is much the lighter. Reactants and products are each at their lowest found, and apart, from runs that aren't among those timed here. Atoms count as bonded within 1.22 times the sum of their covalent radii plus 0.1 Å, and hollows of different stacking aren't told apart.", "search": "The learned potential PET-MAD began 18 scans and 40 guesses with the bonds half made, and refined the lowest, which it also tried at 24 other places. Another learned potential climbed from 32 copies of the lowest tops. DFT tried 2 of the lowest paths, and a lower one may exist. Moves between sites and conformers are taken to be faster than the step. One calculator jumped between all these structures, which is the likely cause of any warning on its trajectory's energy.", "known_errors": ["Against 15 barriers of small molecules on Ru, Rh, Ir and NiAl, derived from measurements (three are those of functionals that match molecular beams, one of them RPBE), the mean absolute error was 0.41 eV (46% of the mean size) in rev-vdW-DF2, 0.50 (55%) in r²SCAN+rVV10, 0.35 (39%) in optB88-vdW and 0.16 (18%) in RPBE. On average rev-vdW-DF2 put the 7 from the gas 0.56 eV (77%) too low, the 5 splittings on the surface 0.29 eV (31%) too low and the 3 recombinations 0.28 eV (22%) too high. In rev-vdW-DF2, 29 differences between them of over 0.2 eV (0.87 on average) were 58% off, and 86% had the right sign. So rev-vdW-DF2 missed our pass mark (0.2 eV and 25%, with differences under 50% off and 85% right in sign). RPBE met it. Trends between faces are barely tested. No measured case had a halogen, a precursor or a large ligand, or was on Mo or a silicide.", "A random 162 steps were searched again on PET-MAD alone, about three times as hard and from another seed. In rev-vdW-DF2 its top was over 0.1 eV lower (about 14% of a typical barrier) in 24, and that much higher in 11. Only 10 of the lower ones were converged saddles that lead to the products, and those were at most 0.5 eV lower.", "As a test of the program alone, VASP made r²SCAN+rVV10 single points on the same structures for 1099 steps of smaller fragments without spin. Its barriers differed from our DFT code's by a mean 0.004 eV (0.6% of their mean size), and by at most 0.03."], "outcome": "The top is a saddle that was converged on DFT's forces, with a negative curvature along its mode. DFT relaxations from its two sides gave the structures before and after it. Those could stop at 0.05 eV/Å, so either may be a shelf and no true minimum.", "top_above_the_reactants_eV": {"rev-vdW-DF2": 0.23, "r²SCAN+rVV10": 0.31, "optB88-vdW": 0.26, "RPBE": 0.07, "range": "0.24 eV, 110% of their mean size (0.08 eV without RPBE)"}, "reaction_energy_eV": {"rev-vdW-DF2": -0.97, "r²SCAN+rVV10": -0.96, "optB88-vdW": -0.96, "RPBE": -1.18, "range": "0.22 eV, 22% of their mean size (0.01 eV without RPBE)", "signs": "agree"}, "rates": {"about": "By transition-state theory, at kT/h over the highest in free energy of the top and the two sides, with no tunnelling, diffusion or count of equivalent paths. Where two fragments meet, a constant is per site, and is to be multiplied by both coverages. The adsorbate's atoms vibrate harmonically on a rigid slab, with imaginary modes and those under 50 cm⁻¹ raised to that, which understates the entropy of what is loosely bound.", "°C": [200, 300, 400], "forward": {"rev-vdW-DF2_zero_point_change_to_the_top_eV": -0.07, "rev-vdW-DF2_prefactor_over_the_top_at_300_°C_per_s": "1.9e+13", "log10_rate_constant_per_s": {"rev-vdW-DF2": [11.4, 11.8, 12.1], "r²SCAN+rVV10": [10.6, 11.2, 11.5], "optB88-vdW": [11.1, 11.6, 11.9], "RPBE": [13.0, 13.1, 13.1], "range": [2.4, 1.9, 1.6], "range_without_RPBE": [0.8, 0.6, 0.6]}}, "backward": {"rev-vdW-DF2_zero_point_change_to_the_top_eV": 0.02, "rev-vdW-DF2_prefactor_over_the_top_at_300_°C_per_s": "1.4e+12", "log10_rate_constant_per_s": {"rev-vdW-DF2": [-0.8, 1.5, 3.1], "r²SCAN+rVV10": [-1.5, 0.9, 2.5], "optB88-vdW": [-1.0, 1.2, 2.9], "RPBE": [-1.4, 0.9, 2.5], "range": [0.7, 0.6, 0.6], "range_without_RPBE": [0.7, 0.6, 0.6]}}}, "in_rev-vdW-DF2": {"apart": {"OCCHCO*": "C to 1 Rh (×2); C to 2 Rh; O to 2 Rh", "CHCO*": "C to 2 Rh (×2)", "CO*": "C to 2 Rh"}, "along_the_path": {"before": {"eV_against_the_top_on_the_structures_mesh": -0.11, "parting_C2–C3_Å": 1.51, "bonded": "C to 2 Rh (×3)"}, "top": {"eV_against_the_top_on_the_structures_mesh": 0.0, "parting_C2–C3_Å": 1.78, "bonded": "C to 2 Rh (×3)"}, "after": {"eV_against_the_top_on_the_structures_mesh": -1.19, "parting_C2–C3_Å": 4.01, "bonded": "C to 2 Rh (×3)"}}, "at_the_top": {"bonds_to_the_slab_Å": {"C2–Rh(s)": [2.04, 2.07], "C3–Rh(s)": [2.13, 2.15], "C5–Rh(s)": [2.04, 2.31]}, "own_bonds_Å": {"O1–C2": 1.2, "C2–C3": 1.78, "C3–H4": 1.1, "C3–C5": 1.48, "C5–O6": 1.22}, "bader_charge_e": -0.6, "bader_charges_e": {"O1": -1.05, "C2": 0.81, "C3": -0.22, "H4": 0.09, "C5": 0.79, "O6": -1.02}, "work_function_eV": {"clean": 5.37, "with_it": 5.82}, "d_band_centre_of_the_bonded_atoms_when_clean_eV": -1.69, "largest_move_of_a_slab_atom_Å": 0.15, "wavenumbers_cm-1": "345i 83 119 165 168 216 274 340 370 480 487 619 894 929 1079 1601 1680 2993", "structure_Å": "O1 0.00 0.00 2.67; C2 -0.60 0.12 1.64; C3 -2.09 1.08 1.67; H4 -2.07 1.74 2.55; C5 -3.09 -0.01 1.73; O6 -3.77 -0.37 2.67; Rh(s) -0.69 -1.17 0.06; Rh(s) -0.68 1.54 0.14; Rh(s) -3.44 1.56 0.08; Rh(s) -3.39 -1.15 0.08"}}, "run_times": ["a search for a fragment's poses with the learned potential PET-MAD (86 atoms): 1,666 s on 16 vCPUs (Intel Xeon).", "a search for a step's saddles with the learned potential PET-MAD (86 atoms): 662 s on 16 vCPUs (AMD EPYC).", "rev-vdW-DF2 search for a saddle and its ends in our DFT code, with the learned potential PET-MAD choosing the steps (86 atoms): 1,060 s on 16 vCPUs (AMD EPYC).", "rev-vdW-DF2 relaxation of a slab in our DFT code (80 atoms): 67 s on 16 vCPUs (Intel Xeon).", "rev-vdW-DF2 single point on a slab in our DFT code, with a search for lower electronic states, 3 runs (80 to 86 atoms): 36 to 509 s each on 16 vCPUs (AMD EPYC).", "r²SCAN+rVV10 single point on a slab in our DFT code, with a search for lower electronic states, 2 runs (80 to 86 atoms): 157 to 229 s each on 16 vCPUs (AMD EPYC).", "optB88-vdW single point on a slab in our DFT code, with a search for lower electronic states, 2 runs (80 to 86 atoms): 129 to 161 s each on 16 vCPUs (AMD EPYC, Intel Xeon).", "RPBE single point on a slab in our DFT code, with a search for lower electronic states, 2 runs (80 to 86 atoms): 47 to 153 s each on 16 vCPUs (AMD EPYC, Intel Xeon).", "searches for saddles and their ends with a learned potential, and not DFT (86 atoms): 25 s on one shared H100.", "rev-vdW-DF2 force constants of an adsorbate by finite differences in our DFT code (86 atoms): 958 s on 16 vCPUs (Intel Xeon)."]}